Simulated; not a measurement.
{"formula": "Mn3CrS8", "space_group": "R-3m", "property": "magnetic moments under pressure", "method": {"name": "r²SCAN+rVV10, from cells of slightly less and more volume with the shape and atoms relaxed, at 0 K", "program": "dft", "known_error": "In our tests of r²SCAN on three strongly magnetic metals, the net moment's fall with pressure was within 12% of the measured one in two of them, but three times too small in YFe₂, and in 29 crystals whose d ln m/d ln V was 1 or more, another meta-GGA found no magnetic order in half, and typically differed by a factor of two in the rest."}, "notes": ["Its molecules, chains or layers are only weakly bound to one another, so the modulus, and any slope per GPa, is rough.", "The remaining notes are on the crystal's structure and ground state.", "Without a U, r²SCAN+rVV10 can turn an insulating sulfide or selenide with moments into a metal, as r²SCAN did GaV₄S₈ in our tests, though most such metals had no gap in HSE06 either.", "r²SCAN+rVV10 can give a metal moments that are too large, or that the real one lacks, and can choose the wrong order."], "caution": "The crystal's structure or ground state is in some doubt; see the notes after the results.", "values": {"log_moment_slope_with_log_volume": 0.18, "hydrostatic_bulk_modulus_GPa": 28.4}, "structure": {"cell": {"a": 6.585, "c": 17.517}, "sites": [["Mn", "9d", 0.5, 0, 0.5], ["Cr", "3b", 0, 0, 0.5], ["S", "6c", 0, 0, 0.2435], ["S", "18h", 0.1645, 0.8355, 0.0891]], "relaxed_in": "r²SCAN+rVV10", "starting_structure": "a calculated one from the Alexandria database"}, "ground_state": {"method": "r²SCAN+rVV10", "program": "dft", "energy_above_hull_meV_per_atom": 36, "magnetic_order": "antiferromagnetic", "kind_of_order_is_decided_in_this_method": false}, "notes_on_the_results": {"notes": ["With 2% less and more volume (steps of 0.02 in ln V), and the shape and atoms relaxed, in the same magnetic order, the pressure changes by +0.60 and −0.54 GPa, which is a bulk modulus of 28.4 GPa. Each 1% of volume changes a by 0.08% and c by 0.83%.", "The integral of the spin density's size, which is 1.11 μB per atom, changes by −0.34% when squeezed and by +0.37% when stretched, so d ln m/d ln V is 0.18.", "The remaining notes are on the crystal's structure and ground state.", "The magnetic order is undecided, since the lowest states are too close to rank with confidence.", "In its magnetic order, a distortion strains the crystal by up to 1.0% and shifts atoms by up to 0.06 Å, which is averaged out in the structure that is given.", "The ground state's Fermi level lies about 0.5 eV below a gap of about 0.4 eV, with 4 holes between them for every 48 atoms."]}, "run_times": {"this_property": ["r²SCAN+rVV10 relaxation in a fixed cell, 9 runs (48 atoms, 120 k-points, spin-polarised): from 86 s (1 step) to 8.7 min (5 steps) on 16 vCPUs, summing to 46 min."]}}